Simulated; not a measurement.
{"formula": "Pt2Au", "space_group": "I4/mmm", "property": "electric field gradients and quadrupole couplings", "method": {"name": "r²SCAN", "program": "dft", "known_error": "These runs use's own PAW data, which differ from the ground state's."}, "notes": ["The gradients are for atoms at rest. Vzz is the tensor's principal value of largest size. A coupling is the size of eQVzz/h, for the isotope's tabulated quadrupole moment Q (Stone, IAEA, INDC(NDS)-0833, 2021).", "Spin–orbit coupling is left out, which can move the gradients at and beside Pt and Au. In our tests it moved some heavy elements' by next to nothing, and Bi's in Bi₂Se₃ by over half.", "We haven't compared a gradient at Pt with measurement, so the known error doesn't cover it."], "caution": "Some of these results are doubtful; see the notes after them.", "structure": {"cell": {"a": 2.81, "c": 12.15}, "sites": [["Pt", "4e", 0, 0, 0.3297], ["Au", "2a", 0, 0, 0]], "relaxed_in": "r²SCAN", "starting_structure": "a calculated one from the Alexandria database"}, "values": {"sites": {"Pt": {"Vzz_1e21_V_per_m2": -2.1, "asymmetry": 0.0}, "Au": {"Vzz_1e21_V_per_m2": -1.73, "asymmetry": 0.0, "Vzz_axis": "along c", "isotope": "197Au", "quadrupole_coupling_size_MHz": 22.9, "highest_NQR_line_MHz": 11.4}}}, "ground_state": {"method": "r²SCAN", "program": "dft", "energy_above_hull_meV_per_atom": 51, "magnetic_order": "none"}, "notes_on_the_results": {"notes": ["By Löwdin's projections in the DFT code, Au's d orbitals hold 9.69 electrons, and dxy + dx²−y² − (dxz + dyz)/2 − dz² is +0.03, with z along the axis of Vzz. These counts move charge from anions to cations, so they compare only between sites with like neighbours, and to about 0.03 electron. A positive imbalance makes Vzz more positive, but uneven p orbitals, which aren't counted, often outweigh it.", "The gradient at Pt is what is left of large parts that cancel.", "The gradient at Au is less sure than the known error says. Those of linear gold(I) were 11 to 38% too small, and those of square-planar gold(III) up to 1.9 mm/s off, most of all where the measured one is near zero.", "At Pt, a coarser mesh of k-points may change the gradient by up to a quarter, or by 0.04 × 10²¹ V/m² where it is small.", "The remaining notes are on the crystal's structure and ground state.", "Another structure of this formula, one from Alexandria in space group P-3m1, lies 13 meV per atom below the crystal."]}, "run_times": {"this_property": ["r²SCAN single point with electric field gradients (3 atoms, 21,600 k-points): 80 s on 4 vCPUs (Intel Xeon).", "r²SCAN single point with electric field gradients on a coarser k-mesh as a check (3 atoms, 8,575 k-points): 47 s on 4 vCPUs (Intel Xeon).", "r²SCAN single point (3 atoms, 4,608 k-points): 30 s on 4 vCPUs (Intel Xeon).", "Together these used 10 vCPU-minutes."]}}